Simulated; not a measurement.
{"formula": "CsRbBeI4", "space_group": "P2_1/m", "property": "spin–orbit splittings at the band edges", "method": {"name": "r²SCAN with spin–orbit coupling", "program": "dft", "known_error": "In our tests on 11 semiconductors with no atom heavier than tellurium, r²SCAN's split-off energies were typically 5% under the measured ones (in Carrier and Wei, arXiv:cond-mat/0403409), while its gaps are usually too narrow, and its spin splittings have had only one test against measurement (Sakano et al., arXiv:1205.3005)."}, "notes": ["The bands, and so the gap, were made self-consistent with spin–orbit coupling, with no atom moved.", "The crystal has an inversion, which with time reversal keeps every level twofold, so no band's spins are split.", "The remaining notes are on the crystal's structure and ground state.", "The gap of a halide in r²SCAN+rVV10 is typically 25 to 35% too narrow, by our tests.", "With spin–orbit coupling a gap in r²SCAN+rVV10 is usually too narrow, so it needn't be nearer the real one than the gap without."], "caution": "Some of these results are doubtful; see the notes after them.", "values": {"r²SCAN_gap_without_the_coupling_eV": 4.71, "r²SCAN_gap_with_the_coupling_eV": 4.47, "valence_top_at": "Γ", "conduction_bottom_at": "Γ", "valence_spin_splitting_meV": 0, "valence_spin_splitting_coefficient_α_eV_Å": 0, "conduction_spin_splitting_meV": 0, "conduction_spin_splitting_coefficient_α_eV_Å": 0}, "structure": {"cell": {"a": 7.293, "b": 7.912, "c": 10.675, "beta": 110.71}, "sites": [["Cs", "2e", 0.1567, 0.25, 0.3972], ["Rb", "2e", 0.3046, 0.25, 0.9696], ["Be", "2e", 0.6651, 0.25, 0.7779], ["I", "2e", 0.8379, 0.25, 0.0223], ["I", "2e", 0.8934, 0.25, 0.66], ["I", "4f", 0.4615, 0.0008, 0.7196]], "relaxed_in": "r²SCAN+rVV10", "starting_structure": "a calculated one from the Alexandria database"}, "ground_state": {"method": "r²SCAN+rVV10", "program": "dft", "energy_above_hull_meV_per_atom": 0, "magnetic_order": "none"}, "notes_on_the_results": {"notes": ["Without the coupling, the valence edge at Γ has three levels within 145 meV. With it, the second pair of levels there lies 79 meV lower than the first, and the third 179 meV lower. The closest fit to one threefold level has a split-off energy of 88 meV. That doesn't count as a value, since without the coupling another level lies only 82 meV beyond them, and may be among those pairs.", "Without the coupling, the conduction edge isn't a threefold level that lies clear of the other bands, so it gets no split-off energy."]}, "run_times": {"this_property": ["r²SCAN single point (14 atoms, 24 k-points): 27 s on 4 vCPUs (Intel Xeon).", "r²SCAN single point (14 atoms, 72 k-points): 13 s on 16 vCPUs (Intel Xeon).", "r²SCAN single point with band energies, 2 runs (14 atoms, 24 k-points): 9 s (bands at 20 k-points) and 21 s (bands at 51 k-points) on 16 vCPUs (Intel Xeon).", "r²SCAN+SOC single point with band energies (14 atoms, 24 k-points, with a search for the band edges over many further k-points): 24 s on 16 vCPUs (Intel Xeon).", "Together these used 20 vCPU-minutes."]}}